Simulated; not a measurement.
{"formula": "Sc6MnGa2", "space_group": "P-62m", "property": "relaxed structure and formation energy", "method": {"name": "r²SCAN", "program": "dft", "known_error": "On magnetic metals in our tests, it missed measured formation enthalpies by 0.08 eV per atom and volumes by 2% on average. Its competing phases and elements may have used any of our builds. Put on one zero, their energies agreed within 0.13 meV per atom in nine of ten, but about one magnetic run in fifty ended in another state."}, "notes": ["A learned potential took the relaxation's first steps, and DFT finished it. No distortion of lower symmetry was looked for, except any that an order of spins or orbitals brings, so the crystal may be unstable against one.", "The hull is built from a list of measured and predicted phases of these elements, in the same method. Most of those were relaxed by a learned potential and then loosely by DFT, which in a few left the potential's cell as it was.", "In our tests the cohesive energies of 22 transition metals missed by 0.4 eV per atom on average, and a compound carries its elements' errors in proportion.", "The states at the Fermi level are averaged over about 0.1 eV.", "A label such as Sc1 counts that element's sites, in the structure's order.", "The formation energy is relative to hcp Sc (ferromagnetic in r²SCAN, unlike the real metal; the moments lower that metal by about 40 meV per Sc atom), antiferromagnetic δ-Mn (lower in r²SCAN than its usual form) and α-Ga.", "Our list of phases has no other structure of this formula, so none was compared.", "r²SCAN can give a metal moments that are too large, or that the real one lacks, and can choose the wrong order."], "structure": {"cell": {"a": 7.847, "c": 3.567}, "sites": [["Sc", "3f", 0.3972, 0, 0], ["Sc", "3g", 0.7383, 0, 0.5], ["Mn", "1a", 0, 0, 0], ["Ga", "2d", "1/3", "2/3", 0.5]], "relaxed_in": "r²SCAN", "before_relaxation": {"source": "a calculated one from the Alexandria database", "space_group": "P-62m", "cell": {"a": 7.694, "c": 3.612}, "sites": [["Sc", "3f", 0.3934, 0, 0], ["Sc", "3g", 0.7524, 0, 0.5], ["Mn", "1a", 0, 0, 0], ["Ga", "2d", "1/3", "2/3", 0.5]]}}, "values": {"formation_energy_eV_per_atom": -0.351, "energy_above_hull_meV_per_atom": 34, "cohesive_energy_eV_per_atom": 4.03, "band_gap_eV": 0.0, "states_at_fermi_level_per_eV_per_atom": 0.64, "unenhanced_sommerfeld_coefficient_mJ_per_K2_per_mol_of_atoms": 1.51, "density_g_per_cm3": 4.05, "volume_Å3_per_atom": 21.13, "magnetic_order": "ferrimagnetic", "kind_of_order_is_decided_in_this_method": true, "net_moment_μB_per_formula_unit": 0.32, "dimensions_of_bonding": 3, "is_polar": false, "nearest_neighbours_Å": {"Sc–Mn": 2.72, "Sc–Ga": 2.94}, "neighbours": {"Sc1": "4 Ga at 2.99 Å, 1 Mn at 3.12 Å and 8 Sc (2 at 3.22, 4 at 3.27 and 2 at 3.57 Å)", "Sc2": "2 Mn at 2.72 Å, 2 Ga at 2.94 Å and 10 Sc at 3.22 to 3.57 Å", "Mn": "9 Sc (6 at 2.72 and 3 at 3.12 Å)", "Ga": "9 Sc (3 at 2.94 and 6 at 2.99 Å)"}, "shortest_distances_of_other_pairs_Å": {"Mn–Mn": 3.57, "Ga–Ga": 3.57}, "lowest_mixture_of_other_formulas": [{"formula": "Sc2Ga", "space_group": "P6_3/mmc", "share_of_atoms": 0.667, "formation_energy_eV_per_atom": -0.543, "structure_is_by_analogy": true}, {"formula": "ScMn2", "space_group": "Fd-3m", "share_of_atoms": 0.167, "formation_energy_eV_per_atom": -0.138, "structure_is_by_analogy": true}, {"formula": "Sc", "share_of_atoms": 0.167}], "energy_above_that_mixture_meV_per_atom": 34}, "run_times": {"relaxation_and_ground_state": ["The learned potential PET-OMat, first guess at the structure, which DFT may not use (9 atoms): 8 s on 4 vCPUs (AMD EPYC).", "r²SCAN single point, 2 runs (9 atoms, spin-polarised): 34 s (63 k-points) and 53 s (250 k-points, light settings) on 4 vCPUs (AMD EPYC).", "r²SCAN relaxation, 3 runs (spin-polarised): from 23 s (9 atoms, 275 k-points, 7 steps) to 48 s (18 atoms, 150 k-points, 6 steps) on 16 vCPUs (AMD EPYC), summing to 2.0 min.", "r²SCAN single point, 6 runs (spin-polarised, light settings): from 16 s (9 atoms, 250 k-points) to 47 s (9 atoms, 576 k-points) on 4 vCPUs (AMD EPYC), summing to 3.0 min.", "r²SCAN single point, 7 runs (spin-polarised): from 19 s (9 atoms, 686 k-points) to 2.9 min (36 atoms, 144 k-points, light settings) on 16 vCPUs (AMD EPYC), summing to 6.5 min.", "r²SCAN single point with band energies (9 atoms, 686 k-points, bands at 132 k-points, spin-polarised): 27 s on 16 vCPUs (AMD EPYC).", "Together these used 2.7 vCPU-hours."]}}